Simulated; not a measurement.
{"material": "monolayer GaS on Cu(100)", "family": "contacts to monolayer semiconductors", "design": {"channel": "GaS", "contact": "Cu", "face": "(100)"}, "system": "monolayer GaS on Cu(100)", "channel": "GaS", "contact": "Cu", "contact_structure": "fcc", "contact_face": "(100)", "method": "One unstrained sheet on a slab of the contact, relaxed in r²SCAN+rVV10 by our DFT code, with 0.1 eV of Gaussian smearing, from a structure that the learned potential PET-MAD had chosen and relaxed. The free sheet's HSE06 band edges, with spin–orbit shifts from r²SCAN in VASP, are placed by the electrostatic potential at the sheet's innermost atoms. The values are the cells' weighted mean.", "check_against_measurements": {"summary": "Against published spectra of 18 monolayers on clean conductors (such as those of Bruix et al.), hole barriers were 0.20 eV off (root mean square, and 0.64 at worst), and the change from one channel to another 0.13 eV off, while three monolayer transistors' electron barriers (Xing et al. and Liu et al.) were 0.16 to 0.63 eV under the calculated ones. The change from one contact to another is much less sure: in those spectra it was 0.23 eV off, no better than predicting no change (0.20), and in devices, mostly of thicker flakes that were calculated as one sheet, it was 0.34 eV off against 0.42, a gain that rests on one laboratory's series, with only 5 of 14 large calculated changes measured at half their size or more. One more measured contact gave no result, as its relaxation didn't settle. A later comparison, with one spectrum each of MoSSe, WSSe, PtTe₂, phosphorene, arsenene and PbI₂ (such as that of Sakano et al.), was worse: their hole barriers were 0.38 eV off (0.73 for phosphorene), and a change of channel 0.41 eV, against 0.73 for predicting none. Beyond those, only the dichalcogenides of Mo and W, PtSe₂, InSe and GaSe were compared. The other properties, the metallic compounds and most of the other contacts weren't.", "properties": {"electron barrier": {"bar": "missed, with an error of 0.23 eV in a change of contact in spectra, against 0.20 for predicting no change, though it met the bar in devices and, over all the spectra, for a change of channel", "least_change_taken_as_resolved": "0.45 eV"}, "hole barrier": {"bar": "missed, with an error of 0.23 eV in a change of contact in spectra, against 0.20 for predicting no change, though it met the bar in devices and, over all the spectra, for a change of channel", "least_change_taken_as_resolved": "0.45 eV"}}, "failed": {"a barrier's change between two contacts, against spectra": "an error in a change of 0.23 eV, against a bar of 0.40 and 0.20 for predicting no change, though it beat that against devices"}}, "limits": "This is an ideal, clean and static contact to an undoped sheet, unlike a metal that is evaporated straight onto one. The free sheet's edges are moved rigidly, which leaves out the contact's screening of the gap and the mixing of their states. Barriers read from transistors can be far lower. Only pure Fe, Co and Ni have spin, and no charge density wave is looked for, though a contact's free top layer can relax into one. The sheet can shift one thin slab's work function by up to about 0.3 eV.", "caution": "Some of these results are doubtful; see the notes after them.", "definitions": "The electron barrier is the sheet's conduction edge less the Fermi level, and the hole barrier the Fermi level less its valence edge. The spacing is between the two facing planes of atoms. The work of separation parts the two without letting either relax.", "free_sheet": {"structure": "GaSe type", "lattice_A": [3.576, 3.576], "ionisation_energy_eV": 6.808, "electron_affinity_eV": 3.534}, "values": {"electron_barrier_eV": 0.584, "hole_barrier_eV": 2.691, "work_function_of_slab_underside_eV": 4.648, "vacuum_level_change_on_adding_sheet_eV": -0.51, "rigid_work_of_separation_J_per_m2": 0.698, "spacing_between_outer_planes_A": 2.29}, "cells": [{"contact_thickness": "5 planes", "contact_strains": [0.0042, -0.0061], "area_A2": 88.59, "weight": 0.5, "values": {"electron_barrier_eV": 0.558, "hole_barrier_eV": 2.716, "work_function_of_slab_underside_eV": 4.636, "vacuum_level_change_on_adding_sheet_eV": -0.528, "rigid_work_of_separation_J_per_m2": 0.675, "spacing_between_outer_planes_A": 2.301}, "largest_force_eV_per_A": 0.014, "structure_from_learned_potential": {"cell_A": [[3.576, 0.0, 0.0], [0.0, 24.775, 0.0], [0.0, 0.0, 28.083]], "symbols": ["Ga", "Ga", "S", "S", "Ga", "Ga", "S", "S", "Ga", "Ga", "S", "S", "Ga", "Ga", "S", "S", "Ga", "Ga", "S", "S", "Ga", "Ga", "S", "S", "Ga", "Ga", "S", "S", "Ga", "Ga", "S", "S", "Cu", "Cu", "Cu", "Cu", "Cu", "Cu", "Cu", "Cu", "Cu", "Cu", "Cu", "Cu", "Cu", "Cu", "Cu", "Cu", "Cu", "Cu", "Cu", "Cu", "Cu", "Cu", "Cu", "Cu", "Cu", "Cu", "Cu", "Cu", "Cu", "Cu", "Cu", "Cu", "Cu", "Cu", "Cu", "Cu", "Cu", "Cu", "Cu", "Cu", "Cu", "Cu", "Cu", "Cu", "Cu", "Cu", "Cu", "Cu", "Cu", "Cu", "Cu", "Cu", "Cu", "Cu", "Cu", "Cu", "Cu", "Cu", "Cu", "Cu", "Cu", "Cu", "Cu", "Cu", "Cu", "Cu", "Cu", "Cu", "Cu", "Cu"], "positions_A": [[0.88, 3.13, 20.002], [0.87, 3.118, 17.533], [0.91, 5.192, 21.083], [0.969, 5.184, 16.407], [2.701, 6.224, 20.005], [2.734, 6.219, 17.532], [2.679, 8.295, 21.068], [2.668, 8.279, 16.386], [0.89, 9.324, 19.988], [0.881, 9.321, 17.513], [0.889, 11.384, 21.075], [0.882, 11.382, 16.367], [2.676, 12.413, 19.996], [2.691, 12.402, 17.52], [2.694, 14.477, 21.08], [2.754, 14.472, 16.402], [0.91, 15.511, 20.006], [0.933, 15.499, 17.536], [0.878, 17.582, 21.069], [0.837, 17.563, 16.405], [2.663, 18.615, 19.991], [2.646, 18.606, 17.521], [2.683, 20.681, 21.063], [2.715, 20.665, 16.379], [0.896, 21.71, 19.984], [0.925, 21.705, 17.511], [0.899, 23.774, 21.063], [0.928, 23.766, 16.361], [2.69, 24.801, 19.984], [2.692, 24.794, 17.509], [2.67, 26.863, 21.068], [2.628, 26.868, 16.396], [1.83, 1.775, 14.134], [0.028, -0.007, 14.088], [1.746, 5.302, 14.142], [-0.009, 3.539, 14.07], [1.828, 8.836, 14.124], [-0.004, 7.086, 14.079], [1.762, 12.379, 14.091], [0.024, 10.628, 14.109], [1.8, 15.929, 14.07], [-0.039, 14.163, 14.138], [1.794, 19.472, 14.076], [0.044, 17.691, 14.14], [1.765, 23.016, 14.111], [-0.038, 21.222, 14.126], [0.0, 1.77, 12.351], [1.788, 0.0, 12.351], [0.0, 5.309, 12.351], [1.788, 3.539, 12.351], [0.0, 8.848, 12.351], [1.788, 7.078, 12.351], [0.0, 12.387, 12.351], [1.788, 10.618, 12.351], [0.0, 15.927, 12.351], [1.788, 14.157, 12.351], [0.0, 19.466, 12.351], [1.788, 17.696, 12.351], [0.0, 23.005, 12.351], [1.788, 21.236, 12.351], [1.788, 1.77, 10.548], [0.0, 0.0, 10.548], [1.788, 5.309, 10.548], [0.0, 3.539, 10.548], [1.788, 8.848, 10.548], [0.0, 7.078, 10.548], [1.788, 12.387, 10.548], [0.0, 10.618, 10.548], [1.788, 15.927, 10.548], [0.0, 14.157, 10.548], [1.788, 19.466, 10.548], [0.0, 17.696, 10.548], [1.788, 23.005, 10.548], [0.0, 21.236, 10.548], [0.0, 1.77, 8.739], [1.788, 0.0, 8.739], [0.0, 5.309, 8.739], [1.788, 3.539, 8.739], [0.0, 8.848, 8.739], [1.788, 7.078, 8.739], [0.0, 12.387, 8.739], [1.788, 10.618, 8.739], [0.0, 15.927, 8.739], [1.788, 14.157, 8.739], [0.0, 19.466, 8.739], [1.788, 17.696, 8.739], [0.0, 23.005, 8.739], [1.788, 21.236, 8.739], [1.788, 1.77, 7.0], [0.0, 0.0, 7.0], [1.788, 5.309, 7.0], [0.0, 3.539, 7.0], [1.788, 8.848, 7.0], [0.0, 7.078, 7.0], [1.788, 12.387, 7.0], [0.0, 10.618, 7.0], [1.788, 15.927, 7.0], [0.0, 14.157, 7.0], [1.788, 19.466, 7.0], [0.0, 17.696, 7.0], [1.788, 23.005, 7.0], [0.0, 21.236, 7.0]]}, "structure_after_dft": {"cell_A": [[3.576, 0.0, 0.0], [0.0, 24.775, 0.0], [0.0, 0.0, 28.083]], "symbols": ["Ga", "Ga", "S", "S", "Ga", "Ga", "S", "S", "Ga", "Ga", "S", "S", "Ga", "Ga", "S", "S", "Ga", "Ga", "S", "S", "Ga", "Ga", "S", "S", "Ga", "Ga", "S", "S", "Ga", "Ga", "S", "S", "Cu", "Cu", "Cu", "Cu", "Cu", "Cu", "Cu", "Cu", "Cu", "Cu", "Cu", "Cu", "Cu", "Cu", "Cu", "Cu", "Cu", "Cu", "Cu", "Cu", "Cu", "Cu", "Cu", "Cu", "Cu", "Cu", "Cu", "Cu", "Cu", "Cu", "Cu", "Cu", "Cu", "Cu", "Cu", "Cu", "Cu", "Cu", "Cu", "Cu", "Cu", "Cu", "Cu", "Cu", "Cu", "Cu", "Cu", "Cu", "Cu", "Cu", "Cu", "Cu", "Cu", "Cu", "Cu", "Cu", "Cu", "Cu", "Cu", "Cu", "Cu", "Cu", "Cu", "Cu", "Cu", "Cu", "Cu", "Cu", "Cu", "Cu"], "positions_A": [[0.871, 3.118, 19.98], [0.862, 3.122, 17.544], [0.915, 5.182, 21.054], [0.96, 5.189, 16.412], [2.706, 6.216, 19.984], [2.725, 6.229, 17.548], [2.673, 8.28, 21.06], [2.647, 8.289, 16.396], [0.882, 9.311, 19.985], [0.861, 9.319, 17.547], [0.883, 11.375, 21.057], [0.867, 11.374, 16.384], [2.67, 12.405, 19.981], [2.676, 12.398, 17.543], [2.709, 14.472, 21.051], [2.751, 14.466, 16.405], [0.926, 15.505, 19.98], [0.934, 15.505, 17.544], [0.88, 17.57, 21.052], [0.835, 17.574, 16.411], [2.664, 18.606, 19.982], [2.646, 18.614, 17.546], [2.698, 20.668, 21.057], [2.726, 20.678, 16.399], [0.913, 21.701, 19.984], [0.936, 21.707, 17.548], [0.912, 23.766, 21.056], [0.929, 23.762, 16.387], [2.702, 24.794, 19.979], [2.695, 24.791, 17.542], [2.663, 26.86, 21.05], [2.622, 26.856, 16.405], [1.816, 1.776, 14.128], [0.021, -0.006, 14.081], [1.755, 5.301, 14.132], [-0.01, 3.54, 14.058], [1.822, 8.834, 14.118], [0.002, 7.084, 14.068], [1.767, 12.381, 14.082], [0.016, 10.63, 14.104], [1.798, 15.928, 14.057], [-0.028, 14.163, 14.129], [1.786, 19.472, 14.067], [0.032, 17.689, 14.132], [1.772, 23.017, 14.105], [-0.034, 21.221, 14.119], [0.0, 1.77, 12.338], [1.788, 0.0, 12.338], [0.0, 5.309, 12.338], [1.788, 3.539, 12.338], [0.0, 8.848, 12.338], [1.788, 7.078, 12.338], [0.0, 12.387, 12.338], [1.788, 10.618, 12.338], [0.0, 15.927, 12.338], [1.788, 14.157, 12.338], [0.0, 19.466, 12.338], [1.788, 17.696, 12.338], [0.0, 23.005, 12.338], [1.788, 21.236, 12.338], [1.788, 1.77, 10.538], [0.0, 0.0, 10.538], [1.788, 5.309, 10.538], [0.0, 3.539, 10.538], [1.788, 8.848, 10.538], [0.0, 7.078, 10.538], [1.788, 12.387, 10.538], [0.0, 10.618, 10.538], [1.788, 15.927, 10.538], [0.0, 14.157, 10.538], [1.788, 19.466, 10.538], [0.0, 17.696, 10.538], [1.788, 23.005, 10.538], [0.0, 21.236, 10.538], [0.0, 1.77, 8.743], [1.788, 0.0, 8.743], [0.0, 5.309, 8.743], [1.788, 3.539, 8.743], [0.0, 8.848, 8.743], [1.788, 7.078, 8.743], [0.0, 12.387, 8.743], [1.788, 10.618, 8.743], [0.0, 15.927, 8.743], [1.788, 14.157, 8.743], [0.0, 19.466, 8.743], [1.788, 17.696, 8.743], [0.0, 23.005, 8.743], [1.788, 21.236, 8.743], [1.788, 1.77, 7.007], [0.0, 0.0, 7.007], [1.788, 5.309, 7.007], [0.0, 3.539, 7.007], [1.788, 8.848, 7.007], [0.0, 7.078, 7.007], [1.788, 12.387, 7.007], [0.0, 10.618, 7.007], [1.788, 15.927, 7.007], [0.0, 14.157, 7.007], [1.788, 19.466, 7.007], [0.0, 17.696, 7.007], [1.788, 23.005, 7.007], [0.0, 21.236, 7.007]]}}, {"contact_thickness": "6 planes", "contact_strains": [0.0042, -0.0061], "area_A2": 88.59, "weight": 0.5, "values": {"electron_barrier_eV": 0.609, "hole_barrier_eV": 2.665, "work_function_of_slab_underside_eV": 4.66, "vacuum_level_change_on_adding_sheet_eV": -0.491, "rigid_work_of_separation_J_per_m2": 0.721, "spacing_between_outer_planes_A": 2.279}, "largest_force_eV_per_A": 0.01, "structure_from_learned_potential": {"cell_A": [[3.576, 0.0, 0.0], [0.0, 24.775, 0.0], [0.0, 0.0, 29.881]], "symbols": ["Ga", "Ga", "S", "S", "Ga", "Ga", "S", "S", "Ga", "Ga", "S", "S", "Ga", "Ga", "S", "S", "Ga", "Ga", "S", "S", "Ga", "Ga", "S", "S", "Ga", "Ga", "S", "S", "Ga", "Ga", "S", "S", "Cu", "Cu", "Cu", "Cu", "Cu", "Cu", "Cu", "Cu", "Cu", "Cu", "Cu", "Cu", "Cu", "Cu", "Cu", "Cu", "Cu", "Cu", "Cu", "Cu", "Cu", "Cu", "Cu", "Cu", "Cu", "Cu", "Cu", "Cu", "Cu", "Cu", "Cu", "Cu", "Cu", "Cu", "Cu", "Cu", "Cu", "Cu", "Cu", "Cu", "Cu", "Cu", "Cu", "Cu", "Cu", "Cu", "Cu", "Cu", "Cu", "Cu", "Cu", "Cu", "Cu", "Cu", "Cu", "Cu", "Cu", "Cu", "Cu", "Cu", "Cu", "Cu", "Cu", "Cu", "Cu", "Cu", "Cu", "Cu", "Cu", "Cu", "Cu", "Cu", "Cu", "Cu", "Cu", "Cu", "Cu", "Cu", "Cu", "Cu", "Cu", "Cu", "Cu", "Cu"], "positions_A": [[2.719, 0.072, 21.788], [2.706, 0.063, 19.311], [2.695, 2.135, 22.873], [2.64, 2.136, 18.195], [4.48, 3.173, 21.805], [4.458, 3.162, 19.333], [4.514, 5.238, 22.881], [4.561, 5.226, 18.207], [2.73, 6.267, 21.801], [2.749, 6.263, 19.331], [2.704, 8.339, 22.86], [2.674, 8.32, 18.181], [4.49, 9.369, 21.781], [4.466, 9.366, 19.306], [4.495, 11.428, 22.866], [4.476, 11.431, 18.161], [2.706, 12.462, 21.791], [2.708, 12.45, 19.316], [2.725, 14.523, 22.879], [2.767, 14.522, 18.198], [4.517, 15.557, 21.806], [4.524, 15.549, 19.336], [4.482, 17.625, 22.877], [4.424, 17.614, 18.207], [2.691, 18.658, 21.8], [2.66, 18.652, 19.329], [2.72, 20.724, 22.875], [2.745, 20.714, 18.191], [4.511, 21.753, 21.795], [4.529, 21.75, 19.321], [4.505, 23.819, 22.868], [4.516, 23.808, 18.166], [1.828, 1.776, 15.935], [0.029, -0.007, 15.892], [1.748, 5.304, 15.941], [-0.01, 3.539, 15.87], [1.83, 8.837, 15.926], [-0.002, 7.085, 15.877], [1.761, 12.379, 15.895], [0.024, 10.628, 15.906], [1.8, 15.928, 15.869], [-0.038, 14.164, 15.935], [1.792, 19.471, 15.874], [0.042, 17.692, 15.942], [1.766, 23.017, 15.909], [-0.04, 21.223, 15.93], [0.0, 1.77, 14.148], [1.788, 0.0, 14.148], [0.0, 5.309, 14.148], [1.788, 3.539, 14.148], [0.0, 8.848, 14.148], [1.788, 7.078, 14.148], [0.0, 12.387, 14.148], [1.788, 10.618, 14.148], [0.0, 15.927, 14.148], [1.788, 14.157, 14.148], [0.0, 19.466, 14.148], [1.788, 17.696, 14.148], [0.0, 23.005, 14.148], [1.788, 21.236, 14.148], [1.788, 1.77, 12.347], [0.0, 0.0, 12.347], [1.788, 5.309, 12.347], [0.0, 3.539, 12.347], [1.788, 8.848, 12.347], [0.0, 7.078, 12.347], [1.788, 12.387, 12.347], [0.0, 10.618, 12.347], [1.788, 15.927, 12.347], [0.0, 14.157, 12.347], [1.788, 19.466, 12.347], [0.0, 17.696, 12.347], [1.788, 23.005, 12.347], [0.0, 21.236, 12.347], [0.0, 1.77, 10.548], [1.788, 0.0, 10.548], [0.0, 5.309, 10.548], [1.788, 3.539, 10.548], [0.0, 8.848, 10.548], [1.788, 7.078, 10.548], [0.0, 12.387, 10.548], [1.788, 10.618, 10.548], [0.0, 15.927, 10.548], [1.788, 14.157, 10.548], [0.0, 19.466, 10.548], [1.788, 17.696, 10.548], [0.0, 23.005, 10.548], [1.788, 21.236, 10.548], [1.788, 1.77, 8.742], [0.0, 0.0, 8.742], [1.788, 5.309, 8.742], [0.0, 3.539, 8.742], [1.788, 8.848, 8.742], [0.0, 7.078, 8.742], [1.788, 12.387, 8.742], [0.0, 10.618, 8.742], [1.788, 15.927, 8.742], [0.0, 14.157, 8.742], [1.788, 19.466, 8.742], [0.0, 17.696, 8.742], [1.788, 23.005, 8.742], [0.0, 21.236, 8.742], [0.0, 1.77, 7.0], [1.788, 24.775, 7.0], [0.0, 5.309, 7.0], [1.788, 3.539, 7.0], [0.0, 8.848, 7.0], [1.788, 7.078, 7.0], [0.0, 12.387, 7.0], [1.788, 10.618, 7.0], [0.0, 15.927, 7.0], [1.788, 14.157, 7.0], [0.0, 19.466, 7.0], [1.788, 17.696, 7.0], [0.0, 23.005, 7.0], [1.788, 21.236, 7.0]]}, "structure_after_dft": {"cell_A": [[3.576, 0.0, 0.0], [0.0, 24.775, 0.0], [0.0, 0.0, 29.881]], "symbols": ["Ga", "Ga", "S", "S", "Ga", "Ga", "S", "S", "Ga", "Ga", "S", "S", "Ga", "Ga", "S", "S", "Ga", "Ga", "S", "S", "Ga", "Ga", "S", "S", "Ga", "Ga", "S", "S", "Ga", "Ga", "S", "S", "Cu", "Cu", "Cu", "Cu", "Cu", "Cu", "Cu", "Cu", "Cu", "Cu", "Cu", "Cu", "Cu", "Cu", "Cu", "Cu", "Cu", "Cu", "Cu", "Cu", "Cu", "Cu", "Cu", "Cu", "Cu", "Cu", "Cu", "Cu", "Cu", "Cu", "Cu", "Cu", "Cu", "Cu", "Cu", "Cu", "Cu", "Cu", "Cu", "Cu", "Cu", "Cu", "Cu", "Cu", "Cu", "Cu", "Cu", "Cu", "Cu", "Cu", "Cu", "Cu", "Cu", "Cu", "Cu", "Cu", "Cu", "Cu", "Cu", "Cu", "Cu", "Cu", "Cu", "Cu", "Cu", "Cu", "Cu", "Cu", "Cu", "Cu", "Cu", "Cu", "Cu", "Cu", "Cu", "Cu", "Cu", "Cu", "Cu", "Cu", "Cu", "Cu", "Cu", "Cu"], "positions_A": [[2.72, 0.068, 21.766], [2.714, 0.066, 19.325], [2.69, 2.133, 22.84], [2.645, 2.131, 18.179], [4.473, 3.168, 21.769], [4.464, 3.166, 19.332], [4.515, 5.233, 22.843], [4.561, 5.235, 18.196], [2.731, 6.269, 21.772], [2.75, 6.277, 19.334], [2.699, 8.333, 22.844], [2.668, 8.337, 18.178], [4.485, 9.366, 21.768], [4.462, 9.373, 19.329], [4.49, 11.428, 22.846], [4.476, 11.43, 18.164], [2.701, 12.457, 21.769], [2.708, 12.455, 19.33], [2.731, 14.522, 22.842], [2.773, 14.517, 18.186], [4.523, 15.555, 21.77], [4.531, 15.557, 19.331], [4.482, 17.62, 22.842], [4.432, 17.623, 18.192], [2.689, 18.657, 21.772], [2.669, 18.665, 19.333], [2.722, 20.718, 22.849], [2.753, 20.728, 18.185], [4.513, 21.751, 21.774], [4.535, 21.76, 19.336], [4.508, 23.816, 22.846], [4.523, 23.81, 18.162], [1.816, 1.776, 15.924], [0.022, -0.006, 15.887], [1.756, 5.302, 15.934], [-0.01, 3.54, 15.864], [1.822, 8.834, 15.92], [0.002, 7.085, 15.871], [1.765, 12.379, 15.893], [0.015, 10.628, 15.901], [1.798, 15.928, 15.862], [-0.028, 14.164, 15.928], [1.786, 19.471, 15.868], [0.032, 17.69, 15.931], [1.772, 23.017, 15.906], [-0.035, 21.22, 15.925], [0.0, 1.77, 14.14], [1.788, 0.0, 14.14], [0.0, 5.309, 14.14], [1.788, 3.539, 14.14], [0.0, 8.848, 14.14], [1.788, 7.078, 14.14], [0.0, 12.387, 14.14], [1.788, 10.618, 14.14], [0.0, 15.927, 14.14], [1.788, 14.157, 14.14], [0.0, 19.466, 14.14], [1.788, 17.696, 14.14], [0.0, 23.005, 14.14], [1.788, 21.236, 14.14], [1.788, 1.77, 12.34], [0.0, 0.0, 12.34], [1.788, 5.309, 12.34], [0.0, 3.539, 12.34], [1.788, 8.848, 12.34], [0.0, 7.078, 12.34], [1.788, 12.387, 12.34], [0.0, 10.618, 12.34], [1.788, 15.927, 12.34], [0.0, 14.157, 12.34], [1.788, 19.466, 12.34], [0.0, 17.696, 12.34], [1.788, 23.005, 12.34], [0.0, 21.236, 12.34], [0.0, 1.77, 10.552], [1.788, 0.0, 10.552], [0.0, 5.309, 10.552], [1.788, 3.539, 10.552], [0.0, 8.848, 10.552], [1.788, 7.078, 10.552], [0.0, 12.387, 10.552], [1.788, 10.618, 10.552], [0.0, 15.927, 10.552], [1.788, 14.157, 10.552], [0.0, 19.466, 10.552], [1.788, 17.696, 10.552], [0.0, 23.005, 10.552], [1.788, 21.236, 10.552], [1.788, 1.77, 8.76], [0.0, 0.0, 8.76], [1.788, 5.309, 8.76], [0.0, 3.539, 8.76], [1.788, 8.848, 8.76], [0.0, 7.078, 8.76], [1.788, 12.387, 8.76], [0.0, 10.618, 8.76], [1.788, 15.927, 8.76], [0.0, 14.157, 8.76], [1.788, 19.466, 8.76], [0.0, 17.696, 8.76], [1.788, 23.005, 8.76], [0.0, 21.236, 8.76], [0.0, 1.77, 7.021], [1.788, 24.775, 7.021], [0.0, 5.309, 7.021], [1.788, 3.539, 7.021], [0.0, 8.848, 7.021], [1.788, 7.078, 7.021], [0.0, 12.387, 7.021], [1.788, 10.618, 7.021], [0.0, 15.927, 7.021], [1.788, 14.157, 7.021], [0.0, 19.466, 7.021], [1.788, 17.696, 7.021], [0.0, 23.005, 7.021], [1.788, 21.236, 7.021]]}}], "notes_on_the_results": {"notes": ["some of the sheet's atoms lie about a bond's length from the contact's, so mixed states may lie in its gap"]}, "run_times": ["starting structure from the learned potential PET-MAD, 2 runs (102 to 116 atoms): 55 to 101 s each on 16 vCPUs (AMD EPYC, Intel Xeon).", "r²SCAN+rVV10 relaxation in our DFT code, 2 runs (102 to 116 atoms): 667 to 1,115 s each on 60 vCPUs (AMD EPYC).", "r²SCAN+rVV10 single point in our DFT code, 2 runs (102 to 116 atoms): 272 to 371 s each on 60 vCPUs (Intel Xeon).", "r²SCAN+rVV10 single points on the whole and its two parts in our DFT code, 2 runs (102 to 116 atoms): 198 to 304 s each on 60 vCPUs (AMD EPYC)."]}